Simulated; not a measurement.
{"formula": "PtBr3", "space_group": "R-3", "property": "band gap", "method": {"name": "HSE06, without phonons or spin–orbit coupling, but for the values that name the coupling", "program": "dft", "known_error": "In our tests on nine compounds of Pd, Pt or Ir without moments, none an oxide, fluoride or chloride, HSE06 missed the measured gap by 0.3 eV on average, either way."}, "notes": ["HSE06's band edges were sought on its k-mesh, at points where the ground state's bands lie at or near their edges, and where its own levels pointed to a narrower gap. So a place that symmetry doesn't fix is usually taken from those bands, and is only rough.", "The change that spin–orbit coupling makes to the gap is from HSE06 made self-consistent with it.", "Coordinates of k are in the reciprocal axes of the conventional cell."], "structure": {"cell": {"a": 22.231, "c": 9.041}, "sites": [["Pt", "18f", 0.0082, 0.0949, 0.159], ["Pt", "18f", 0.0273, 0.2988, 0.505], ["Br", "18f", 0.0082, 0.094, 0.6865], ["Br", "18f", 0.0212, 0.2019, 0.3537], ["Br", "18f", 0.0314, 0.3034, 0.0041], ["Br", "18f", 0.0354, 0.4868, 0.3237], ["Br", "18f", 0.052, 0.6011, 0.9943], ["Br", "18f", 0.0778, 0.8984, 0.9993]], "relaxed_in": "r²SCAN+rVV10", "starting_structure": "a measured one from the Crystallography Open Database"}, "values": {"band_gap_eV": 1.76, "gap_type": "indirect, but nearly direct", "valence_top_at": "zone-boundary point k = (0.5, 0, 0.5)", "conduction_bottom_at": "near k = (0, 0, 0.54)", "least_direct_gap_eV": 1.77, "least_direct_gap_at": "near k = (0, 0, 0.54)", "band_gap_with_spin_orbit_eV": 1.64, "gap_type_with_spin_orbit": "direct, or nearly so", "least_direct_gap_with_spin_orbit_eV": 1.64}, "ground_state": {"method": "r²SCAN+rVV10", "program": "dft", "energy_above_hull_meV_per_atom": 0, "band_gap_eV": 1.11, "band_gap_with_spin_orbit_eV": 1.05, "magnetic_order": "none"}, "notes_on_the_results": {"notes": ["At their nearest, the two edges' k-points lie 0.16 Å⁻¹ apart."]}, "run_times": {"this_property": ["HSE06 single point with band energies, 2 runs (48 atoms): 90 s (4 k-points, bands at 3 k-points) and 2.2 min (5 k-points, bands at 5 k-points) on 32 vCPUs (Intel Xeon).", "HSE06+SOC single point with band energies (48 atoms, 4 k-points, bands at 3 k-points): 34 min on 32 vCPUs (Intel Xeon).", "Together these used 20 vCPU-hours."]}}